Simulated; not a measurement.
{"formula": "Cu3VTe3Se", "space_group": "R3m", "property": "second-order optical susceptibility", "method": {"name": "r²SCAN perturbation theory to third order, for the electrons at low frequency with the ions held", "program": "The DFT code, with our own scripts for the figures over directions", "known_error": "In our tests on CdTe, ZnGeP₂, GaAs and ZnO, whose gaps in r²SCAN are under 1.5 eV, the largest entries were 1.2, 1.2, 1.35 and 3.2 times those measured with infrared light (ZnO's by Zu et al., arXiv:2304.14532), and a smaller entry was far rougher."}, "notes": ["The response has local fields but no excitons, and keeps r²SCAN's own gap, which is about 0.7 eV on its k-mesh, though a mesh can miss the band edges.", "d is half of χ⁽²⁾, in Voigt's notation with x along a and z along c. Symmetry, and Kleinman's at low frequency, gives the entries that aren't listed, and all change sign in the inverted crystal.", "A powder's d is Kurtz and Perry's root mean square over orientations, which ignores phase matching. The largest d is a size, without its sign.", "Copper's filled 3d levels lie too high in r²SCAN, which often makes the gap far too narrow, so the electrons' response may be several times too large.", "The values leave out spin–orbit coupling.", "The remaining notes are on the crystal's structure and ground state.", "r²SCAN puts Cu's and Ag's filled d levels too high, so such a compound's gap is typically 0.6 to 1.1 eV too narrow, and can close."], "structure": {"cell": {"a": 8.174, "c": 10.265}, "sites": [["Cu", "9b", 0.1638, 0.8362, 0], ["V", "3a", 0, 0, 0.1662], ["Te", "9b", 0.1704, 0.8296, 0.2496], ["Se", "3a", 0, 0, 0.9379]], "relaxed_in": "r²SCAN", "starting_structure": "a calculated one from the Materials Project"}, "values": {"powder_d_pm_per_V": 21.1, "largest_d_with_pump_and_harmonic_polarised_alike_pm_per_V": 30.7, "light_polarised_for_that_d": "at θ = 79° from z and φ = −30° from x", "d_pm_per_V": {"d22": 28.8, "d31": 6.08, "d33": 4.79}, "refractive_indices_for_light_polarised": {"across c": 3.124, "along c": 3.032}, "miller_ratio_pm_per_V": 0.033}, "ground_state": {"method": "r²SCAN", "program": "dft", "energy_above_hull_meV_per_atom": 2, "magnetic_order": "none"}, "notes_on_the_results": {"notes": ["Miller's ratio is the powder's d over the cube of the mean linear susceptibility. The run bounds its own numerical error at 0.09 pm/V in an entry of d."]}, "run_times": {"this_property": ["r²SCAN DFPT Raman tensors and χ⁽²⁾ with their ground state (8 atoms, 4×4×4 k-mesh, 6×6×6 k-mesh for the density and further k-points of its own for the field's response): 1.8 min on 16 vCPUs (AMD EPYC)."]}}